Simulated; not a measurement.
{"material": "amorphous BTbO₃ on GaAs", "family": "amorphous insulators on silicon, germanium and other cubic channels", "design": {"channel": "GaAs", "host": "B", "guest": "Tb", "share": 0.5, "nitrogen": 0}, "what": "one periodic stack of amorphous BTbO₃ and GaAs(001), with two interfaces", "formula": "Ga48Tb28As40B28O96", "method": "A stack is periodic, with two abrupt interfaces on GaAs(001), and has no native oxide, interlayer, hydrogen or fixed charge. Both of the channel's faces end in Ga. The insulator has just enough extra anions to take the electrons of the faces' cut bonds. The insulator was melted and quenched between the faces by the learned potential PET-MAD, with every mass set to 25 u, under restraints that keep the channel whole, its back bonds free of anions, the anions apart and the film unpolarised. Then r²SCAN relaxed it for up to about eight steps at one k-point, with the channel's inner planes held, and lined up the two sides by the potentials at their atoms. The insulator's edges are medians over 6 cells of the glass alone, which PET-MAD quenched and r²SCAN relaxed. They are from PBE0 with 1/ε∞ of exact exchange, in one snapshot of PET-MAD's zero-point and 300 K vibrations. The channel's edges are HSE06's at r²SCAN's lattice, with the valence edge raised as spin–orbit coupling raises r²SCAN's. The code is our DFT code, but for the channel's lattice and spin–orbit shift and the glass's ε∞, which are VASP's.", "check_against_measurements": {"summary": "This method failed its check, against internal photoemission from one group on 12 channels and photoemission from seven groups on silicon. Between channels, a change in the insulator's conduction edge over the channel's valence edge was 0.68 eV off (root mean square), where 0.5 was allowed and predicting no change gives 0.70. A change of insulator was 0.69 eV off for electrons, against 0.64, and 0.87 for holes, against 0.92. Without silica, both were about twice as far off as predicting no change. Against internal photoemission, the conduction edges of insulators other than silica lay 0.5 eV too low on silicon, on average, and 0.5 eV too high on germanium. Barriers for holes were 0.7 eV too high on average, and Al₂O₃'s and HfO₂'s on silicon 0.9 to 2.3 eV too high. Nine of the alloy channels weren't compared, SiGe among them. The channel's gap, which the barrier for electrons subtracts, is unchecked, as are the density, the permittivity and the bonds.", "properties": {}}, "known_limit": "Where our DFT code holds a lanthanide's 4f shell in the core, it uses pslibrary's PAW files with an added f projector. That projector was set by agreement with VASP, so a repeat in VASP isn't wholly independent.", "caveats": ["The potential feels no long-range field, and it sets where the ions near the interface end up, and so the interface's dipole. Melting eight pairs again in r²SCAN moved their mean barriers by up to 0.7 eV, and the standard errors leave that out.", "A stack has a gap if r²SCAN gives it over 0.3 eV at its one k-point. The others are averaged in, and the mean is unsound if they are the majority.", "The learned potential treated Tb as Y. DFT has Tb with its 4f shell in the core, so the edges leave out any 4f levels.", "By our own rule, a cell is partly crystallised if its cations' strongest Bragg peak is over half a perfect crystal's. Glassy ones have 0.15 to 0.4 of it, and some lie between.", "The hybrid's gaps of these glasses can miss those of real films by about 2 eV either way. Silica's is 9.9 eV against a measured 8.9 (Afanas'ev and Stesmans, 2000)."], "this_stack": {"electron_barrier_ev": 2.816, "hole_barrier_ev": 3.109, "r2scan_gap_at_one_k_point_ev": 1.856}, "mean_of_all_stacks": {"electron_barrier_ev": 2.703, "hole_barrier_ev": 3.222, "percent_with_a_gap": 100.0}, "partly_crystallised": false, "strongest_bragg_peak_of_the_cations": 0.167, "mean_atom_of_the_channel_faces": {"bonds_to_insulator_anions": 1.938, "bonds_to_insulator_cations": 0.062, "bonds_along_the_face": 0.0, "share_with_under_four_bonds": 0.125}, "largest_force_left_ev_angstrom": 0.126, "quench_ps": 14.1, "structure_from_learned_potential": {"lattice_angstrom": [[11.336, 0.0, 0.0], [0.0, 11.336, 0.0], [0.0, 0.0, 33.0]], "sites_fractional": [["Ga", 0.039, 0.0457, 0.4354], ["Ga", 0.2552, 0.2605, 0.4193], ["Ga", 0.9897, 0.4658, 0.4376], ["Ga", 0.272, 0.7787, 0.4327], ["Ga", 0.4845, 0.9855, 0.4351], ["Ga", 0.7847, 0.2846, 0.4197], ["Ga", 0.4635, 0.4751, 0.4272], ["Ga", 0.7379, 0.7271, 0.4225], ["As", 0.1161, 0.3806, 0.3829], ["As", 0.388, 0.1238, 0.3871], ["As", 0.1242, 0.8836, 0.3917], ["As", 0.3734, 0.6331, 0.387], ["As", 0.62, 0.3798, 0.3873], ["As", 0.881, 0.1205, 0.3884], ["As", 0.6209, 0.8748, 0.388], ["As", 0.8901, 0.6178, 0.3895], ["Ga", 0.9987, 0.2493, 0.3424], ["Ga", 0.2522, 0.0007, 0.3455], ["Ga", 0.0034, 0.7532, 0.3456], ["Ga", 0.2484, 0.505, 0.3437], ["Ga", 0.503, 0.2495, 0.3429], ["Ga", 0.749, 0.9982, 0.3446], ["Ga", 0.5012, 0.7507, 0.343], ["Ga", 0.7546, 0.5061, 0.3442], ["As", 0.125, 0.125, 0.3006], ["As", 0.375, 0.375, 0.3006], ["As", 0.125, 0.625, 0.3006], ["As", 0.375, 0.875, 0.3006], ["As", 0.625, 0.125, 0.3006], ["As", 0.875, 0.375, 0.3006], ["As", 0.625, 0.625, 0.3006], ["As", 0.875, 0.875, 0.3006], ["Ga", 0.0, 0.0, 0.2577], ["Ga", 0.25, 0.25, 0.2577], ["Ga", 0.0, 0.5, 0.2577], ["Ga", 0.25, 0.75, 0.2577], ["Ga", 0.5, 0.0, 0.2577], ["Ga", 0.75, 0.25, 0.2577], ["Ga", 0.5, 0.5, 0.2577], ["Ga", 0.75, 0.75, 0.2577], ["As", 0.125, 0.375, 0.2147], ["As", 0.375, 0.125, 0.2147], ["As", 0.125, 0.875, 0.2147], ["As", 0.375, 0.625, 0.2147], ["As", 0.625, 0.375, 0.2147], ["As", 0.875, 0.125, 0.2147], ["As", 0.625, 0.875, 0.2147], ["As", 0.875, 0.625, 0.2147], ["Ga", 0.0, 0.25, 0.1718], ["Ga", 0.25, 0.0, 0.1718], ["Ga", 0.0, 0.75, 0.1718], ["Ga", 0.25, 0.5, 0.1718], ["Ga", 0.5, 0.25, 0.1718], ["Ga", 0.75, 0.0, 0.1718], ["Ga", 0.5, 0.75, 0.1718], ["Ga", 0.75, 0.5, 0.1718], ["As", 0.125, 0.125, 0.1288], ["As", 0.375, 0.375, 0.1288], ["As", 0.125, 0.625, 0.1288], ["As", 0.375, 0.875, 0.1288], ["As", 0.625, 0.125, 0.1288], ["As", 0.875, 0.375, 0.1288], ["As", 0.625, 0.625, 0.1288], ["As", 0.875, 0.875, 0.1288], ["Ga", 0.9977, 0.0037, 0.0865], ["Ga", 0.2579, 0.2443, 0.0856], ["Ga", 0.9969, 0.5053, 0.0858], ["Ga", 0.2495, 0.7509, 0.0867], ["Ga", 0.5049, 0.9984, 0.0825], ["Ga", 0.7511, 0.2506, 0.0865], ["Ga", 0.4994, 0.5029, 0.0867], ["Ga", 0.7491, 0.753, 0.0861], ["As", 0.1368, 0.3839, 0.0462], ["As", 0.3868, 0.1297, 0.0372], ["As", 0.1271, 0.8798, 0.0457], ["As", 0.3792, 0.6341, 0.0444], ["As", 0.6314, 0.3825, 0.046], ["As", 0.8738, 0.128, 0.0427], ["As", 0.6365, 0.8742, 0.0391], ["As", 0.8771, 0.6371, 0.0413], ["Ga", 0.0248, 0.2436, 0.0091], ["Ga", 0.2388, 0.0099, 0.0014], ["Ga", 0.9907, 0.783, 0.9994], ["Ga", 0.2851, 0.4845, 0.0042], ["Ga", 0.5041, 0.2834, 0.9977], ["Ga", 0.7805, 0.983, 0.9949], ["Ga", 0.5163, 0.7372, 0.9981], ["Ga", 0.7232, 0.5331, 0.0027], ["B", 0.8965, 0.2645, 0.5484], ["B", 0.1241, 0.8632, 0.7517], ["Tb", 0.4677, 0.0668, 0.6273], ["B", 0.6359, 0.6181, 0.7395], ["O", 0.414, 0.6775, 0.7982], ["Tb", 0.8778, 0.9861, 0.5353], ["O", 0.4401, 0.4377, 0.6329], ["Tb", 0.6077, 0.7698, 0.6503], ["B", 0.692, 0.0226, 0.6043], ["B", 0.6123, 0.9157, 0.5017], ["Tb", 0.1988, 0.66, 0.6188], ["O", 0.9325, 0.4253, 0.8188], ["O", 0.348, 0.2167, 0.6587], ["O", 0.2118, 0.2775, 0.8445], ["O", 0.6015, 0.5043, 0.735], ["O", 0.9332, 0.8193, 0.5683], ["O", 0.3261, 0.3939, 0.4418], ["O", 0.0652, 0.6529, 0.5697], ["B", 0.4143, 0.278, 0.6872], ["Tb", 0.299, 0.3284, 0.5993], ["O", 0.016, 0.2593, 0.5428], ["Tb", 0.1117, 0.6121, 0.7411], ["O", 0.9467, 0.5242, 0.756], ["Tb", 0.7014, 0.1839, 0.9125], ["O", 0.5309, 0.3228, 0.5008], ["O", 0.005, 0.028, 0.4886], ["Tb", 0.16, 0.1586, 0.5135], ["B", 0.3622, 0.8784, 0.9376], ["O", 0.3152, 0.6339, 0.7354], ["O", 0.6429, 0.3908, 0.6125], ["B", 0.5446, 0.2811, 0.8528], ["B", 0.3252, 0.6263, 0.7775], ["Tb", 0.5532, 0.796, 0.7792], ["O", 0.5241, 0.255, 0.6987], ["Tb", 0.8913, 0.8621, 0.6375], ["O", 0.1518, 0.4759, 0.8935], ["O", 0.8523, 0.3677, 0.5659], ["Tb", 0.8708, 0.7774, 0.7902], ["O", 0.9294, 0.4648, 0.8868], ["Tb", 0.1873, 0.1222, 0.8067], ["O", 0.396, 0.6863, 0.6386], ["Tb", 0.3112, 0.4335, 0.8403], ["O", 0.1415, 0.4541, 0.6156], ["B", 0.5601, 0.4581, 0.6311], ["O", 0.6261, 0.2775, 0.8227], ["Tb", 0.5138, 0.0042, 0.8534], ["B", 0.7736, 0.5527, 0.9207], ["B", 0.2719, 0.032, 0.5695], ["O", 0.403, 0.9766, 0.6783], ["O", 0.5687, 0.7011, 0.7164], ["O", 0.9124, 0.9069, 0.9744], ["O", 0.8131, 0.3519, 0.7667], ["O", 0.2045, 0.5323, 0.9585], ["O", 0.9159, 0.8071, 0.869], ["O", 0.0832, 0.7939, 0.6442], ["B", 0.3398, 0.3091, 0.7504], ["O", 0.6647, 0.8483, 0.8331], ["O", 0.1224, 0.1206, 0.9829], ["O", 0.1698, 0.9711, 0.7583], ["B", 0.6331, 0.0262, 0.7629], ["O", 0.5335, 0.9998, 0.7858], ["O", 0.5272, 0.1796, 0.8765], ["O", 0.8624, 0.6191, 0.5586], ["O", 0.2436, 0.1437, 0.5823], ["O", 0.3786, 0.9008, 0.8954], ["O", 0.5833, 0.012, 0.4783], ["Tb", 0.0282, 0.287, 0.8722], ["B", 0.7683, 0.8946, 0.716], ["O", 0.4794, 0.5224, 0.4822], ["Tb", 0.2662, 0.5164, 0.4915], ["O", 0.0101, 0.1698, 0.8176], ["O", 0.8196, 0.1786, 0.5368], ["O", 0.1418, 0.8097, 0.7125], ["O", 0.7835, 0.7105, 0.6332], ["O", 0.8709, 0.8445, 0.727], ["B", 0.4307, 0.6879, 0.5974], ["O", 0.3484, 0.5354, 0.9033], ["O", 0.0515, 0.7298, 0.9507], ["O", 0.8692, 0.3694, 0.4539], ["O", 0.0668, 0.7851, 0.7766], ["O", 0.612, 0.9337, 0.6123], ["O", 0.7053, 0.6684, 0.4696], ["Tb", 0.3433, 0.841, 0.523], ["O", 0.6432, 0.1327, 0.6], ["O", 0.4544, 0.2617, 0.5627], ["O", 0.0664, 0.1017, 0.9115], ["O", 0.4852, 0.3802, 0.8648], ["O", 0.2724, 0.208, 0.751], ["O", 0.0714, 0.4973, 0.484], ["B", 0.8736, 0.6996, 0.8753], ["O", 0.2636, 0.9301, 0.9541], ["O", 0.6266, 0.4858, 0.5326], ["O", 0.5953, 0.6063, 0.9776], ["O", 0.2285, 0.4145, 0.5437], ["B", 0.2405, 0.5142, 0.9183], ["O", 0.7261, 0.8949, 0.5148], ["O", 0.1494, 0.1657, 0.4468], ["O", 0.1039, 0.9837, 0.6724], ["O", 0.3505, 0.3661, 0.711], ["Tb", 0.0325, 0.4611, 0.5506], ["O", 0.9528, 0.4738, 0.6466], ["Tb", 0.6156, 0.319, 0.7575], ["O", 0.8163, 0.5002, 0.9571], ["O", 0.8771, 0.6209, 0.8417], ["O", 0.6799, 0.922, 0.7453], ["B", 0.8935, 0.4357, 0.7768], ["O", 0.3478, 0.2075, 0.5015], ["O", 0.36, 0.9009, 0.4552], ["B", 0.4348, 0.2589, 0.5213], ["B", 0.2828, 0.9326, 0.8685], ["B", 0.9532, 0.7012, 0.565], ["B", 0.7408, 0.9444, 0.8357], ["O", 0.3957, 0.3942, 0.9795], ["B", 0.5475, 0.4475, 0.5057], ["Tb", 0.6722, 0.6889, 0.5312], ["O", 0.1312, 0.5557, 0.6763], ["Tb", 0.7922, 0.5236, 0.6187], ["Tb", 0.8208, 0.172, 0.8139], ["O", 0.445, 0.8146, 0.9564], ["O", 0.2331, 0.5626, 0.7949], ["Tb", 0.012, 0.5442, 0.9395], ["Tb", 0.6602, 0.2859, 0.5587], ["O", 0.5459, 0.6954, 0.5872], ["O", 0.5938, 0.3008, 0.952], ["O", 0.7076, 0.0384, 0.8594], ["O", 0.1745, 0.8921, 0.8726], ["O", 0.7045, 0.6679, 0.769], ["B", 0.0699, 0.4871, 0.6488], ["O", 0.8112, 0.0025, 0.5999], ["O", 0.6823, 0.52, 0.8995], ["Tb", 0.0319, 0.8979, 0.9136], ["O", 0.7062, 0.0499, 0.9544], ["O", 0.3385, 0.6887, 0.5695], ["O", 0.4042, 0.3529, 0.7809], ["O", 0.2081, 0.9837, 0.5375], ["Tb", 0.518, 0.4662, 0.926], ["O", 0.3662, 0.9663, 0.5818], ["O", 0.0234, 0.2734, 0.9515], ["O", 0.5331, 0.8301, 0.513], ["O", 0.3211, 0.0063, 0.8384], ["Tb", 0.44, 0.5502, 0.6936], ["B", 0.0741, 0.1613, 0.9459], ["Tb", 0.259, 0.0614, 0.7021], ["O", 0.2546, 0.7071, 0.4824], ["B", 0.1125, 0.8665, 0.6759], ["O", 0.8347, 0.9596, 0.8105], ["O", 0.6872, 0.1303, 0.7597], ["O", 0.6064, 0.5528, 0.6522], ["B", 0.9096, 0.5032, 0.8491], ["O", 0.8453, 0.2345, 0.8755], ["O", 0.7367, 0.9096, 0.6771], ["O", 0.8398, 0.6579, 0.9127]]}, "structure_after_r2scan": {"lattice_angstrom": [[11.336, 0.0, 0.0], [0.0, 11.336, 0.0], [0.0, 0.0, 33.0]], "sites_fractional": [["Ga", 0.0309, 0.0419, 0.4317], ["Ga", 0.2685, 0.2521, 0.4303], ["Ga", 0.9894, 0.4571, 0.4371], ["Ga", 0.2629, 0.7667, 0.4265], ["Ga", 0.4745, 0.9778, 0.4329], ["Ga", 0.7779, 0.2823, 0.4189], ["Ga", 0.4596, 0.4881, 0.4318], ["Ga", 0.7282, 0.7176, 0.4197], ["As", 0.1259, 0.3705, 0.3864], ["As", 0.3848, 0.1234, 0.3876], ["As", 0.1196, 0.8825, 0.3889], ["As", 0.3741, 0.6296, 0.3847], ["As", 0.6125, 0.3825, 0.3895], ["As", 0.8767, 0.1226, 0.3861], ["As", 0.6201, 0.8744, 0.3874], ["As", 0.8907, 0.616, 0.39], ["Ga", 0.0019, 0.2525, 0.3431], ["Ga", 0.2508, 0.0013, 0.345], ["Ga", 0.0007, 0.7512, 0.3448], ["Ga", 0.2449, 0.4993, 0.3441], ["Ga", 0.5023, 0.2498, 0.3437], ["Ga", 0.7481, 0.9975, 0.3439], ["Ga", 0.5016, 0.7504, 0.3425], ["Ga", 0.7521, 0.5036, 0.3452], ["As", 0.125, 0.125, 0.3006], ["As", 0.375, 0.375, 0.3006], ["As", 0.125, 0.625, 0.3006], ["As", 0.375, 0.875, 0.3006], ["As", 0.625, 0.125, 0.3006], ["As", 0.875, 0.375, 0.3006], ["As", 0.625, 0.625, 0.3006], ["As", 0.875, 0.875, 0.3006], ["Ga", 0.0, 0.0, 0.2577], ["Ga", 0.25, 0.25, 0.2577], ["Ga", 0.0, 0.5, 0.2577], ["Ga", 0.25, 0.75, 0.2577], ["Ga", 0.5, 0.0, 0.2577], ["Ga", 0.75, 0.25, 0.2577], ["Ga", 0.5, 0.5, 0.2577], ["Ga", 0.75, 0.75, 0.2577], ["As", 0.125, 0.375, 0.2147], ["As", 0.375, 0.125, 0.2147], ["As", 0.125, 0.875, 0.2147], ["As", 0.375, 0.625, 0.2147], ["As", 0.625, 0.375, 0.2147], ["As", 0.875, 0.125, 0.2147], ["As", 0.625, 0.875, 0.2147], ["As", 0.875, 0.625, 0.2147], ["Ga", 0.0, 0.25, 0.1718], ["Ga", 0.25, 0.0, 0.1718], ["Ga", 0.0, 0.75, 0.1718], ["Ga", 0.25, 0.5, 0.1718], ["Ga", 0.5, 0.25, 0.1718], ["Ga", 0.75, 0.0, 0.1718], ["Ga", 0.5, 0.75, 0.1718], ["Ga", 0.75, 0.5, 0.1718], ["As", 0.125, 0.125, 0.1288], ["As", 0.375, 0.375, 0.1288], ["As", 0.125, 0.625, 0.1288], ["As", 0.375, 0.875, 0.1288], ["As", 0.625, 0.125, 0.1288], ["As", 0.875, 0.375, 0.1288], ["As", 0.625, 0.625, 0.1288], ["As", 0.875, 0.875, 0.1288], ["Ga", 0.9992, 0.0005, 0.0857], ["Ga", 0.2552, 0.246, 0.0857], ["Ga", 0.9969, 0.5028, 0.0857], ["Ga", 0.2506, 0.7495, 0.0862], ["Ga", 0.5036, 0.9968, 0.0829], ["Ga", 0.7515, 0.2491, 0.0861], ["Ga", 0.4996, 0.5015, 0.0859], ["Ga", 0.7478, 0.752, 0.0856], ["As", 0.1318, 0.3812, 0.0439], ["As", 0.3797, 0.1266, 0.0387], ["As", 0.1236, 0.8708, 0.0439], ["As", 0.3781, 0.6313, 0.0428], ["As", 0.6255, 0.3736, 0.0446], ["As", 0.8715, 0.1232, 0.0418], ["As", 0.6293, 0.8685, 0.0384], ["As", 0.871, 0.6273, 0.0414], ["Ga", 0.0235, 0.2351, 0.0074], ["Ga", 0.2391, 0.0023, 0.0019], ["Ga", 0.9825, 0.7694, 0.9996], ["Ga", 0.278, 0.4855, 0.0023], ["Ga", 0.4909, 0.2749, 0.9975], ["Ga", 0.7735, 0.977, 0.9957], ["Ga", 0.5174, 0.7255, 0.9948], ["Ga", 0.7203, 0.5195, 0.0016], ["B", 0.8646, 0.2243, 0.5426], ["B", 0.0991, 0.8306, 0.7477], ["Tb", 0.4275, 0.0116, 0.6189], ["B", 0.6037, 0.5815, 0.7326], ["O", 0.3775, 0.6241, 0.7874], ["Tb", 0.8623, 0.956, 0.5277], ["O", 0.4169, 0.3838, 0.6299], ["Tb", 0.5637, 0.7383, 0.6417], ["B", 0.6574, 0.9806, 0.5947], ["B", 0.6001, 0.8989, 0.496], ["Tb", 0.1641, 0.6536, 0.6136], ["O", 0.8927, 0.3868, 0.8153], ["O", 0.3334, 0.1638, 0.6558], ["O", 0.1756, 0.2606, 0.8395], ["O", 0.5729, 0.4666, 0.7277], ["O", 0.9095, 0.7867, 0.561], ["O", 0.3231, 0.404, 0.4463], ["O", 0.0377, 0.6198, 0.5645], ["B", 0.3888, 0.2277, 0.6854], ["Tb", 0.2718, 0.2851, 0.5972], ["O", 0.9842, 0.2121, 0.5439], ["Tb", 0.0665, 0.5841, 0.7327], ["O", 0.9088, 0.4867, 0.752], ["Tb", 0.6617, 0.1513, 0.9084], ["O", 0.5128, 0.3155, 0.4966], ["O", 0.9925, 0.0138, 0.4842], ["Tb", 0.1433, 0.1426, 0.5119], ["B", 0.3694, 0.8646, 0.9359], ["O", 0.2722, 0.5935, 0.7244], ["O", 0.6194, 0.3373, 0.6107], ["B", 0.5062, 0.256, 0.851], ["B", 0.2842, 0.5809, 0.7664], ["Tb", 0.5091, 0.7564, 0.7706], ["O", 0.485, 0.1891, 0.7048], ["Tb", 0.8547, 0.822, 0.6294], ["O", 0.1444, 0.4861, 0.8894], ["O", 0.818, 0.3302, 0.5561], ["Tb", 0.8364, 0.746, 0.786], ["O", 0.9243, 0.4347, 0.8823], ["Tb", 0.1556, 0.099, 0.803], ["O", 0.3613, 0.6389, 0.6285], ["Tb", 0.2785, 0.4206, 0.8374], ["O", 0.1324, 0.4316, 0.6124], ["B", 0.5355, 0.4092, 0.6264], ["O", 0.5931, 0.2527, 0.8223], ["Tb", 0.4667, 0.9823, 0.8431], ["B", 0.7638, 0.5201, 0.9195], ["B", 0.2437, 0.9809, 0.565], ["O", 0.4259, 0.9061, 0.6716], ["O", 0.5358, 0.6618, 0.7087], ["O", 0.9021, 0.8939, 0.9762], ["O", 0.78, 0.3112, 0.7626], ["O", 0.199, 0.531, 0.9555], ["O", 0.8787, 0.7768, 0.8623], ["O", 0.0589, 0.8054, 0.6378], ["B", 0.3155, 0.2785, 0.7465], ["O", 0.6079, 0.829, 0.8239], ["O", 0.1182, 0.1078, 0.9819], ["O", 0.1648, 0.9257, 0.7576], ["B", 0.5805, 0.9917, 0.7542], ["O", 0.4658, 0.9639, 0.7696], ["O", 0.4804, 0.151, 0.8716], ["O", 0.8371, 0.5906, 0.5466], ["O", 0.2378, 0.0933, 0.5803], ["O", 0.3615, 0.879, 0.8923], ["O", 0.5682, 0.0035, 0.4782], ["Tb", 0.9967, 0.2464, 0.872], ["B", 0.7264, 0.861, 0.7094], ["O", 0.4755, 0.5244, 0.4896], ["Tb", 0.2468, 0.5039, 0.4988], ["O", 0.9771, 0.1287, 0.8167], ["O", 0.7871, 0.1403, 0.5293], ["O", 0.1002, 0.7858, 0.7071], ["O", 0.7435, 0.6755, 0.6214], ["O", 0.8279, 0.8145, 0.7232], ["B", 0.3946, 0.6373, 0.5869], ["O", 0.3426, 0.5344, 0.8995], ["O", 0.0251, 0.7132, 0.9491], ["O", 0.8672, 0.3622, 0.4529], ["O", 0.0316, 0.7553, 0.7712], ["O", 0.5809, 0.8874, 0.5989], ["O", 0.6636, 0.6347, 0.4585], ["Tb", 0.3287, 0.8083, 0.5158], ["O", 0.6014, 0.0882, 0.5928], ["O", 0.4208, 0.2382, 0.5533], ["O", 0.0422, 0.0747, 0.9126], ["O", 0.4516, 0.3567, 0.8635], ["O", 0.254, 0.1742, 0.7488], ["O", 0.0582, 0.4834, 0.4864], ["B", 0.8497, 0.6655, 0.8703], ["O", 0.2948, 0.9349, 0.9565], ["O", 0.617, 0.4568, 0.5372], ["O", 0.5962, 0.5933, 0.9753], ["O", 0.1912, 0.3458, 0.5389], ["B", 0.2342, 0.5203, 0.9148], ["O", 0.716, 0.8634, 0.5014], ["O", 0.1378, 0.1606, 0.4458], ["O", 0.1651, 0.9598, 0.672], ["O", 0.328, 0.3255, 0.7052], ["Tb", 0.0036, 0.4198, 0.5497], ["O", 0.9268, 0.4431, 0.6217], ["Tb", 0.5801, 0.2876, 0.7568], ["O", 0.8103, 0.475, 0.956], ["O", 0.8519, 0.5853, 0.8376], ["O", 0.6334, 0.8919, 0.737], ["B", 0.8576, 0.3978, 0.7734], ["O", 0.3334, 0.1967, 0.4878], ["O", 0.3537, 0.8838, 0.4514], ["B", 0.4134, 0.2472, 0.512], ["B", 0.2501, 0.9046, 0.8727], ["B", 0.9275, 0.6683, 0.5563], ["B", 0.6933, 0.916, 0.8294], ["O", 0.388, 0.391, 0.9793], ["B", 0.5361, 0.4346, 0.5086], ["Tb", 0.6441, 0.6641, 0.5213], ["O", 0.0633, 0.5507, 0.665], ["Tb", 0.7488, 0.4911, 0.6016], ["Tb", 0.7861, 0.1401, 0.8113], ["O", 0.4517, 0.7892, 0.9494], ["O", 0.19, 0.5239, 0.7845], ["Tb", 0.0045, 0.5254, 0.9367], ["Tb", 0.6299, 0.2424, 0.5536], ["O", 0.5064, 0.6588, 0.5761], ["O", 0.568, 0.2755, 0.9489], ["O", 0.664, 0.0083, 0.8544], ["O", 0.1495, 0.8564, 0.8834], ["O", 0.667, 0.6349, 0.7631], ["B", 0.0359, 0.468, 0.6358], ["O", 0.7779, 0.9666, 0.5921], ["O", 0.6753, 0.481, 0.898], ["Tb", 0.9823, 0.8744, 0.9115], ["O", 0.7056, 0.0271, 0.951], ["O", 0.3013, 0.6276, 0.5589], ["O", 0.375, 0.3314, 0.7765], ["O", 0.1978, 0.9572, 0.5274], ["Tb", 0.5032, 0.4501, 0.9239], ["O", 0.3112, 0.8927, 0.582], ["O", 0.0179, 0.256, 0.9487], ["O", 0.5195, 0.8172, 0.5093], ["O", 0.2682, 0.9794, 0.8402], ["Tb", 0.4103, 0.5101, 0.6857], ["B", 0.0626, 0.14, 0.9455], ["Tb", 0.309, 0.0038, 0.7121], ["O", 0.2393, 0.6854, 0.4746], ["B", 0.1103, 0.8569, 0.6716], ["O", 0.791, 0.9259, 0.8059], ["O", 0.6375, 0.092, 0.7613], ["O", 0.5743, 0.5148, 0.6422], ["B", 0.8878, 0.4683, 0.8455], ["O", 0.8124, 0.1989, 0.8731], ["O", 0.701, 0.87, 0.6696], ["O", 0.8265, 0.6262, 0.9088]]}, "definitions": "The barrier for holes is the channel's valence edge less the insulator's, and that for electrons is the insulator's conduction edge less the channel's. By our own rule, the glass's valence edge passes over one filled level for every 20 anions, which in oxides usually puts it 0.2 to 0.7 eV under the highest, and with nitrogen can put it further. Its conduction edge passes over up to as many empty levels that are spread over fewer than ten atoms.", "run_times": ["r²SCAN and HSE06 on the channel's crystal in our DFT code (8 atoms): 46 s on 16 vCPUs (Intel Xeon).", "melt, quench and vibrations of the glass with PET-MAD, 6 runs (110 atoms): 1,417 to 1,731 s each on 4 vCPUs (Intel Xeon).", "r²SCAN relaxation of the glass in our DFT code, 6 runs (110 atoms): 133 to 554 s each on 16 vCPUs (AMD EPYC, Intel Xeon).", "levels of the glass in our DFT code, once with HSE06 and twice with dielectric-dependent PBE0, 6 runs (110 atoms): 217 to 412 s each on 16 vCPUs (AMD EPYC).", "melt and quench of the insulator on the channel with PET-MAD, 10 runs (240 atoms): 623 to 1,440 s each on 16 vCPUs (AMD EPYC, Intel Xeon).", "r²SCAN relaxation of the stack in our DFT code, 10 runs (240 atoms): 239 to 449 s each on 16 vCPUs (AMD EPYC)."]}